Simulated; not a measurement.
{"formula": "ScPaVO6", "space_group": "C2", "property": "Bader charges", "method": {"name": "r²SCAN, with Bader's analysis of the density", "program": "our DFT code", "known_error": "In our tests on over 100 crystals, our DFT code's and VASP's mean charges of an element differed by 0.01 e in the median, and by about 0.3 e at most, in perchlorates, where our DFT code's match a calculation with all the electrons."}, "notes": ["A Bader charge is not an oxidation state: in a salt it's usually smaller, and in an alloy it also counts how the atoms share the space.", "Our own script averages the atoms' charges, and gives any maximum of the density on a bond between two like atoms of a non-metal or metalloid to those atoms.", "The values leave out spin–orbit coupling.", "The remaining notes are on the crystal's structure and ground state.", "Few compounds of Pa have been made, so a missing competing phase is likelier than usual.", "r²SCAN can choose the wrong magnetic order, or give one to a crystal that really has none."], "caution": "The crystal's structure or ground state is in some doubt; see the notes after the results.", "structure": {"cell": {"a": 5.179, "b": 8.889, "c": 9.553, "beta": 90.08}, "sites": [["Sc", "4c", 0.0097, 0, 0.2494], ["Pa", "2a", 0, 0.3305, 0], ["Pa", "2b", 0, 0.3302, 0.5], ["V", "4c", 0.0041, 0.6651, 0.2501], ["O", "4c", 0.1413, 0.8137, 0.6404], ["O", "4c", 0.1527, 0.5046, 0.6327], ["O", "4c", 0.156, 0.5129, 0.1413], ["O", "4c", 0.1641, 0.8231, 0.1339], ["O", "4c", 0.1768, 0.1639, 0.6338], ["O", "4c", 0.1908, 0.1638, 0.1318]], "relaxed_in": "r²SCAN", "starting_structure": "a calculated one from the Alexandria database"}, "values": {"mean_charges_e": {"Sc": 2.1, "Pa": 3.05, "V": 2.2, "O": -1.23}, "mean_basin_volumes_Å3": {"Sc": 8.2, "Pa": 15.9, "V": 6.8, "O": 13.2}}, "ground_state": {"method": "r²SCAN", "program": "our DFT code", "energy_above_hull_meV_per_atom": 76, "magnetic_order": "ferromagnetic", "kind_of_order_is_decided_in_this_method": false}, "notes_on_the_results": {"notes": ["The remaining notes are on the crystal's structure and ground state.", "The crystal's relaxation began in space group P312 with 9 atoms in the primitive cell, and didn't keep that symmetry.", "Without a U, the gap in r²SCAN of a compound with moments on an open d shell can be several times too narrow."]}, "run_times": {"this_property": ["Our DFT code, r²SCAN single point with Bader charges (36 atoms, 128 k-points, spin-polarised): 2.7 min on 16 vCPUs (Intel Xeon)."]}}